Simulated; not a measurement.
{"formula": "SrLuCuSe2S", "space_group": "Cmcm", "property": "spin–orbit splittings at the band edges", "method": {"name": "r²SCAN with spin–orbit coupling", "program": "dft", "known_error": "In our tests on 11 semiconductors with no atom heavier than tellurium, r²SCAN's split-off energies were typically 5% under the measured ones (in Carrier and Wei, arXiv:cond-mat/0403409), while its gaps are usually too narrow, and its spin splittings have had only one test against measurement (Sakano et al., arXiv:1205.3005)."}, "notes": ["The bands, and so the gap, were made self-consistent with spin–orbit coupling, with no atom moved.", "The crystal has an inversion, which with time reversal keeps every level twofold, so no band's spins are split.", "Coordinates of k are in the reciprocal axes of the conventional cell.", "The remaining notes are on the crystal's structure and ground state.", "r²SCAN puts Cu's and Ag's filled d levels too high, so such a compound's gap is typically 0.6 to 1.1 eV too narrow, and can close."], "structure": {"cell": {"a": 3.998, "b": 13.377, "c": 10.133}, "sites": [["Sr", "4c", 0, 0.2612, 0.25], ["Lu", "4a", 0, 0, 0], ["Cu", "4c", 0, 0.5254, 0.25], ["Se", "8f", 0, 0.3604, 0.5616], ["S", "4c", 0, 0.9303, 0.25]], "relaxed_in": "r²SCAN", "starting_structure": "a calculated one from the Open Quantum Materials Database"}, "values": {"r²SCAN_gap_without_the_coupling_eV": 1.36, "r²SCAN_gap_with_the_coupling_eV": 1.33, "valence_top_at": "Γ", "conduction_bottom_at": "zone-boundary point k = (0, 1, 0)", "valence_split_off_energy_eV": 0.12, "valence_spin_splitting_meV": 0, "valence_spin_splitting_coefficient_α_eV_Å": 0, "conduction_spin_splitting_meV": 0, "conduction_spin_splitting_coefficient_α_eV_Å": 0}, "ground_state": {"method": "r²SCAN", "program": "dft", "energy_above_hull_meV_per_atom": 0, "magnetic_order": "none"}, "notes_on_the_results": {"notes": ["Without the coupling, the valence edge at Γ has three levels within 162 meV. With it, the second pair of levels there lies 90 meV lower than the first, and the third 208 meV lower. That fits one threefold level which the crystal field has split, with a split-off energy of 115 meV, though the levels' orbitals weren't examined.", "Without the coupling, the conduction edge isn't a threefold level that lies clear of the other bands, so it gets no split-off energy."]}, "run_times": {"this_property": ["r²SCAN+SOC single point with band energies (12 atoms, 48 k-points, with a search for the band edges over many further k-points): 20 s on 16 vCPUs (AMD EPYC)."]}}